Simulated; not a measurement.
{"formula": "C10H11CrNO2", "space_group": "P2_1/m", "property": "effective masses", "method": {"name": "r²SCAN+rVV10 without spin–orbit coupling or phonons, as the bare bands' conductivity masses, averaged over each edge's carriers at 300 K", "program": "The DFT code and BoltzTraP2 26.3.1"}, "notes": ["A carrier's mass is the harmonic mean over directions.", "The distance to the next band is the least at one k-point, among the states within 0.1 eV of the edge.", "A density-of-states mass gives the effective density of states at 300 K, and can lie under the conductivity mass where a band isn't parabolic.", "Values are capped at 50 mₑ. A heavier mass is only rough, and the interpolation's noise can make it far too light.", "Coordinates of k are in the reciprocal axes of the conventional cell.", "The remaining notes are on the crystal's structure and ground state.", "In a crystal of molecules, the gap in r²SCAN+rVV10 was typically 35 to 45% narrower than by G₀W₀ in our tests."], "caution": "Some of these results are doubtful; see the notes after them.", "structure": {"cell": {"a": 5.677, "b": 10.385, "c": 8.344, "beta": 96.22}, "sites": [["N", "2e", 0.1816, 0.25, 0.4103], ["H", "2e", 0.5696, 0.25, 0.7843], ["H", "4f", 0.1583, 0.5402, 0.1462], ["H", "4f", 0.189, 0.0488, 0.423], ["H", "4f", 0.1729, 0.1294, 0.611], ["H", "4f", 0.2784, 0.1211, 0.9656], ["H", "4f", 0.4432, 0.1266, 0.5215], ["Cr", "2e", 0.874, 0.25, 0.0913], ["C", "2e", 0.0556, 0.25, 0.2719], ["C", "2e", 0.7551, 0.25, 0.8296], ["C", "4f", 0.129, 0.1817, 0.9264], ["C", "4f", 0.1018, 0.6393, 0.1324], ["C", "4f", 0.2506, 0.1309, 0.4969], ["C", "4f", 0.3164, 0.6316, 0.8302], ["O", "4f", 0.4375, 0.5561, 0.7761]], "relaxed_in": "r²SCAN+rVV10", "starting_structure": "a measured one from the Crystallography Open Database"}, "values": {"electron_mass_mₑ": 2.9, "electron_masses_by_direction_mₑ": {"at 5° from c": 1.4, "along b": 4.7, "at 5° from the normal to the bc plane": 16}, "electron_density_of_states_mass_mₑ": 3.9, "effective_density_of_conduction_states_at_300_K_per_cm3": 2e+20, "conduction_bottom_at": "Γ", "distance_to_the_next_conduction_band_eV": 0.0, "hole_mass_mₑ": "over 50", "hole_masses_by_direction_mₑ": {"normal to the ab plane": 44, "along b": "over 50", "along a": "over 50"}, "hole_density_of_states_mass_mₑ": 25, "effective_density_of_valence_states_at_300_K_per_cm3": 3.1e+21, "valence_top_at": "near k = (0.22, 0, 0.03)", "distance_to_the_next_valence_band_eV": 0.0}, "ground_state": {"method": "r²SCAN+rVV10", "program": "dft", "energy_above_hull_meV_per_atom": 326, "magnetic_order": "none"}, "notes_on_the_results": {"notes": ["The valence band comes within 0.02 eV of its top at Γ too.", "Holes, whose edge lies at a point near k = (0.22, 0, 0.03): 43.7 mₑ normal to the ab plane, 60 along b and 240 along a, with a harmonic mean of 69. Their band comes within 0.02 eV of that edge at Γ, where the gap counts as direct. Their density-of-states mass, with all bands and valleys, is 25.1 mₑ. At the edge's own wavevector, the next band lies 0.04 eV lower. Among the states within 0.1 eV of the edge, that vertical distance falls to zero.", "The remaining notes are on the crystal's structure and ground state.", "Its volume ends 8% smaller than in the measured structure from which it began. The calculation leaves out thermal and zero-point expansion."], "on_the_method": {"known_error": "We have no test on crystals of molecules or on bands as narrow as its holes', whose masses depend strongly on the functional, and whose real carriers often hop as small polarons."}}, "run_times": {"this_property": ["r²SCAN+rVV10 single point with band energies, 6 runs (50 atoms, 24 k-points): from 6 s (bands at 1 k-point) to 1.7 min (bands at 320 k-points) on 16 vCPUs, summing to 3.5 min.", "BoltzTraP2, band interpolation and Boltzmann transport (50 atoms, 6 bands, 487 irreducible k-points): 6 s on 4 vCPUs (AMD EPYC).", "Together these used 56 vCPU-minutes."]}}